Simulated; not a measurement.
{"material": "amorphous Sb₂₇Ge₂₀Se₅₃", "family": "selector and phase-change alloys", "design": {"base": "Se", "second": "Ge", "second_percent": 20, "third": "Sb", "third_percent": 27, "fourth": null, "fourth_percent": 0}, "nominal_atomic_percent": {"Ge": 20.0, "Sb": 27.0, "Se": 53.0}, "method": "One cell of this glass, which learned potentials quenched from the melt and DFT then relaxed. One cell's values scatter about the glass's. The melts were cooled under a load, which was chosen to bring six trial glasses near their measured densities. So fast a quench leaves more disorder than a real glass has, and the composition may really crystallise or unmix. VASP then calculated the cells in r²SCAN+rVV10 at one k-point, without spin. A cell counts as relaxed if no force is over 0.15 eV/Å. A learned potential proposes how the ions follow a strain or a field, and directions in which it slides are pinned. That can leave one cell's modulus a fifth too high. The moduli are Voigt's averages, an upper bound. Neighbours are counted within 0.4 Å of the sum of their covalent radii but not across four-membered rings, and their means are over the atoms. The mean bond length averages each kind of bond's median. The formation energy is from the elements' crystals and molecules, whose runs had their own cutoff and k-meshes, with no correction. The electrons' responses are plain r²SCAN's. The spectrum is of independent electrons on a finer mesh, with the empty bands raised by HSE06's shift. Tauc's line is fitted where α is 100,000 to 400,000 per cm. The index is at 1550 nm, from that spectrum alone. The index leaves out the defects' absorption, below the Tauc gap or under 0.25 eV in r²SCAN. A nearly gapless cell's index can be a fifth from the others'.", "check_against_measurements": {"summary": "Against measurements on chalcogenide films and glasses, this method's mean error, and its root-mean-square error in a change, were: density 3% low and 4% (32 cases, and 1 with no value); Young's modulus 14% low and 20% (32 cases); index 7% high and 11% (18 cases); dielectric constant κ 4% high and 24% (8 cases, and 2 with no value); Tauc gap 22% low and 29% (27 cases). Over amorphous materials of all sorts, they were 1% high and 2% for 50 bond lengths, and 1% high and 13% for 53 coordination numbers. Between like materials the Tauc gap did no better than predicting no change. There were too few cases to judge dielectric constant κ. No formation energy or thermal conductivity was compared.", "properties": {"density": {"bar": "met", "least_change_taken_as_resolved": "10%"}, "Young's modulus": {"bar": "missed, with an error in a change of 20%, against a bar of 13% and 44% for predicting no change", "least_change_taken_as_resolved": "22%"}, "refractive index": {"bar": "missed, with an error in a change of 11%, against a bar of 3.5% and 22% for predicting no change", "least_change_taken_as_resolved": "13%"}, "mean bond length": {"bar": "missed, with an error in a change of 2.7% among films, against a bar of 2% and 22% for predicting no change", "least_change_taken_as_resolved": "4%"}, "mean coordination number": {"bar": "missed, with an error in a change of 13% (15% among films), against a bar of 10% and 69% for predicting no change", "least_change_taken_as_resolved": "17%"}}, "failed": {"Tauc gap, between like materials": "an error in a change of 29%, against a bar of 9% and 24% for predicting no change"}}, "atoms_in_the_cell": {"Ge": 20, "Sb": 28, "Se": 54}, "density_g_per_cm3": 4.889, "youngs_modulus_gpa": 16.315, "mean_coordination": 2.745, "mean_bond_length_angstrom": 2.568, "formation_energy_ev_per_atom": -0.131, "bulk_modulus_gpa": 13.873, "shear_modulus_gpa": 6.256, "failures": [], "structure_from_the_learned_potential": {"cubic_cell_side_angstrom": 14.45, "positions_angstrom": {"Ge": [[5.749, 3.303, 6.649], [8.39, 5.093, 7.595], [13.828, 6.146, 9.263], [13.95, 11.885, 11.574], [11.81, 7.724, 0.275], [0.154, 12.014, 7.908], [7.839, 2.05, 6.267], [4.305, 9.136, 4.935], [4.346, 9.051, 1.73], [0.377, 3.547, 3.837], [7.366, 4.57, 3.984], [2.775, 12.727, 10.086], [1.59, 13.746, 4.019], [2.459, 2.721, 12.374], [5.068, 14.126, 6.429], [1.105, 11.052, 4.244], [5.626, 10.102, 11.904], [9.105, 8.662, 8.044], [3.987, 0.412, 10.78], [9.078, 2.771, 14.177]], "Sb": [[11.154, 9.854, 13.173], [2.119, 4.885, 7.068], [12.211, 5.694, 6.059], [5.988, 3.447, 12.241], [8.685, 8.799, 11.985], [6.779, 14.191, 13.144], [4.721, 6.852, 13.165], [9.944, 4.684, 1.456], [9.126, 12.039, 8.962], [3.577, 9.417, 8.805], [0.505, 6.323, 12.845], [12.532, 2.177, 1.724], [7.615, 13.934, 1.99], [12.12, 10.398, 6.501], [2.063, 9.86, 14.013], [7.199, 10.552, 7.346], [7.943, 10.777, 3.88], [12.035, 0.478, 9.903], [0.417, 1.184, 10.143], [13.186, 13.686, 4.015], [12.713, 3.9, 8.303], [9.048, 9.23, 1.69], [0.387, 5.996, 4.992], [5.374, 0.37, 3.699], [3.303, 1.823, 2.185], [3.969, 12.43, 3.016], [12.82, 13.95, 7.322], [9.3, 0.362, 11.934]], "Se": [[1.985, 8.321, 11.975], [8.476, 2.435, 3.982], [3.563, 0.734, 13.169], [3.841, 6.742, 1.177], [0.078, 10.471, 9.766], [11.103, 7.846, 2.547], [10.649, 12.646, 6.636], [2.139, 2.048, 4.526], [4.585, 11.427, 5.364], [12.773, 2.349, 4.344], [12.946, 14.073, 1.471], [7.081, 5.649, 12.895], [11.775, 12.779, 11.404], [1.763, 6.144, 9.336], [5.187, 11.485, 8.798], [9.664, 6.471, 8.988], [12.936, 6.978, 11.318], [14.15, 10.972, 13.753], [7.749, 11.249, 11.549], [8.966, 2.993, 11.763], [3.332, 2.678, 10.168], [14.166, 7.392, 0.626], [7.459, 5.47, 1.815], [9.4, 13.1, 3.578], [6.711, 2.127, 0.011], [5.093, 4.331, 4.596], [6.546, 11.574, 1.747], [6.167, 4.862, 8.397], [5.426, 8.293, 10.34], [7.526, 14.272, 6.848], [1.043, 13.64, 11.838], [1.186, 10.302, 6.573], [3.858, 11.462, 12.792], [1.862, 14.222, 1.578], [8.499, 6.073, 5.428], [6.529, 8.925, 13.808], [0.487, 2.889, 7.498], [10.372, 0.778, 14.265], [10.357, 11.243, 0.738], [3.687, 4.255, 13.665], [4.485, 7.851, 6.912], [9.465, 2.969, 7.719], [0.114, 2.812, 12.346], [13.214, 7.649, 7.494], [4.178, 1.779, 7.37], [10.613, 9.907, 9.462], [1.732, 13.812, 8.057], [13.013, 10.877, 3.95], [6.034, 8.339, 3.551], [0.365, 3.434, 1.443], [10.107, 8.953, 5.784], [10.772, 5.788, 13.737], [6.353, 0.317, 10.622], [2.329, 8.835, 3.568]]}}, "structure_relaxed_by_dft": {"cubic_cell_side_angstrom": 14.581, "positions_angstrom": {"Ge": [[6.074, 3.218, 6.759], [8.883, 4.855, 7.739], [13.974, 6.38, 9.459], [13.941, 12.068, 11.67], [11.91, 7.767, 0.17], [0.211, 12.226, 7.995], [8.08, 1.879, 6.25], [4.256, 9.194, 4.82], [4.075, 9.205, 1.628], [0.42, 3.549, 3.983], [7.65, 4.501, 4.063], [2.674, 12.772, 10.619], [1.572, 13.832, 4.395], [2.433, 2.858, 12.545], [5.167, 14.11, 6.537], [1.055, 11.235, 4.264], [5.45, 10.452, 11.512], [8.683, 8.578, 8.006], [3.902, 0.366, 11.116], [9.22, 2.818, 14.209]], "Sb": [[11.036, 9.848, 13.235], [2.117, 4.584, 7.374], [12.545, 5.907, 6.204], [5.941, 3.497, 12.474], [8.465, 8.755, 12.076], [6.934, 14.3, 13.221], [4.697, 7.092, 12.994], [10.12, 4.729, 1.405], [9.136, 12.142, 9.129], [3.751, 9.3, 8.779], [0.776, 6.798, 12.962], [12.748, 2.182, 1.786], [7.806, 14.016, 2.144], [11.897, 10.377, 6.936], [1.98, 10.422, 14.319], [7.274, 10.927, 7.286], [7.903, 10.652, 3.86], [12.19, 0.495, 9.886], [0.434, 1.281, 10.238], [13.302, 13.681, 4.024], [12.569, 4.263, 8.625], [9.009, 9.136, 1.608], [0.64, 5.911, 5.21], [5.402, 0.112, 3.744], [3.397, 1.833, 2.469], [4.172, 12.347, 2.577], [12.955, 14.097, 7.292], [9.367, 0.527, 11.835]], "Se": [[2.197, 8.934, 12.194], [8.699, 2.329, 3.96], [3.423, 0.855, 13.439], [3.497, 7.008, 0.818], [0.001, 10.684, 9.829], [11.154, 7.845, 2.441], [10.754, 12.779, 6.78], [2.234, 2.176, 4.792], [4.573, 11.509, 5.083], [12.919, 2.403, 4.403], [13.106, 14.226, 1.477], [7.005, 5.717, 13.156], [11.757, 12.908, 11.278], [1.763, 6.128, 9.472], [5.161, 11.548, 8.747], [10.29, 6.101, 9.086], [13.3, 7.451, 11.473], [13.937, 10.973, 13.741], [7.936, 11.272, 11.525], [8.969, 3.135, 11.817], [3.325, 2.627, 10.328], [14.261, 7.556, 0.613], [7.63, 5.454, 1.898], [9.467, 12.869, 3.679], [6.835, 2.052, 0.017], [5.38, 4.293, 4.72], [6.652, 11.693, 1.582], [6.619, 4.749, 8.508], [5.694, 8.234, 10.159], [7.647, 14.216, 6.738], [0.851, 13.847, 12.118], [1.238, 10.562, 6.625], [3.656, 12.138, 13.635], [1.903, 14.338, 1.979], [8.911, 5.876, 5.539], [6.367, 9.123, 13.689], [0.201, 2.88, 7.724], [10.603, 0.87, 14.087], [10.285, 11.202, 0.708], [3.734, 4.358, 13.804], [4.667, 7.93, 6.759], [9.774, 2.628, 7.73], [0.11, 3.062, 12.447], [13.535, 7.89, 7.622], [4.46, 1.696, 7.463], [10.551, 9.897, 9.32], [1.808, 13.952, 8.457], [13.227, 11.016, 3.908], [5.851, 8.315, 3.334], [0.459, 3.47, 1.59], [9.925, 9.181, 5.788], [10.872, 5.804, 13.778], [6.279, 0.299, 10.789], [2.199, 8.971, 3.553]]}}, "run_times": ["melt and quench on a learned NEP in LAMMPS, and an anneal on PET-MAD-S 1.6, 6 runs (98 to 102 atoms): 705 to 969 s each on 4 vCPUs (AMD EPYC, Intel Xeon).", "r²SCAN+rVV10 relaxation in VASP, 6 runs (98 to 102 atoms): 331 to 1,851 s each on 16 vCPUs (AMD EPYC, Intel Xeon).", "r²SCAN response to a field in VASP, 4 runs (98 to 102 atoms): 1,333 to 5,414 s each on 16 vCPUs (AMD EPYC, Intel Xeon).", "r²SCAN+rVV10 force constants in VASP, 4 runs (98 to 102 atoms): 655 to 1,241 s each on 16 vCPUs (AMD EPYC).", "r²SCAN+rVV10 elastic constants in VASP, 6 runs (98 to 102 atoms): 895 to 1,350 s each on 16 vCPUs (AMD EPYC, Intel Xeon).", "HSE06 levels in VASP, 4 runs (98 to 102 atoms): 165 to 377 s each on 16 vCPUs (AMD EPYC, Intel Xeon).", "r²SCAN optical spectrum in VASP, 4 runs (98 to 102 atoms): 384 to 671 s each on 16 vCPUs (AMD EPYC, Intel Xeon)."]}